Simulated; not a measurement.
{"formula": "LaRh3Si2", "space_group": "P6/mmm", "property": "Seebeck coefficient against doping and temperature", "of": {"carriers": "electrons"}, "method": {"name": "Boltzmann equation at a constant relaxation time, on HSE06's bands with spin–orbit coupling, as our own script fitted them to its levels and r²SCAN's", "program": "The DFT code and BoltzTraP2 26.3.1", "known_error": "In our tests on five undoped semimetals at 300 K, it had the wrong sign in two, and missed the measured coefficients by 8 to 79 μV/K, while it gave another, Fe₂VAl, a false gap of about 1 eV. In later tests with the DFT code on ScAs and WSi₂, whose bands overlap by over 1 eV, it had the right signs, and missed their small coefficients by up to 7 μV/K. Our only test on a doped crystal whose bands overlap by over 0.1 eV in r²SCAN was Cu₃SbSe₄, which is really a semiconductor, and there it missed measured coefficients by up to 370 μV/K."}, "notes": ["Each mass is that of one parabolic band with as many electrons and the same conductivity or Seebeck coefficient. Those are of the electrons alone, and count the undoped crystal's own among them. The Seebeck mass is null where no such band was found.", "The values without an axis are for grains of all orientations side by side.", "While one sign of carrier conducts, the coefficient depends on how the relaxation time changes with energy, and not on its length. The second set of values has scattering in proportion to the density of states, which in doped crystals missed measurements by more, nearly always falling short, and sometimes had the wrong sign. Among undoped semimetals it had the measured sign in CoSi, NbP, NbAs, TaAs and ScAs, but on r²SCAN's bands not in Fe₂VAl.", "Doping only moves the Fermi level in the static crystal's bands, which is crude at 10²¹ per cm³. Phonon drag and polarons are left out, and whether the crystal can be so doped or so heated isn't calculated.", "The remaining notes are on the crystal's structure and ground state.", "A real form can lie above another if it is made at high pressure or temperature. DFT can also misrank two forms, as r²SCAN puts rutile above anatase, and hcp Co above bcc."], "caution": "Some of these results are doubtful; see the notes after them.", "values": {"seebeck_coefficient_microvolt_per_K": null}, "structure": {"cell": {"a": 5.625, "c": 3.635}, "sites": [["La", "1a", 0, 0, 0], ["Rh", "3g", 0.5, 0, 0.5], ["Si", "2c", "1/3", "2/3", 0]], "relaxed_in": "r²SCAN", "starting_structure": "a calculated one from the Materials Project"}, "ground_state": {"method": "r²SCAN", "program": "dft", "energy_above_hull_meV_per_atom": 44, "magnetic_order": "none"}, "notes_on_the_results": {"notes": ["The interpolation puts a band edge 50 meV beyond every calculated level, which is more than our check allows. So the figures are only a guide, and aren't counted as this crystal's values.", "The bands are r²SCAN's, corrected by a fit to HSE06's own levels at 72 k-points. Near the edges the fit misses a point that is left out of it by about 19 meV, on average.", "The bands have an overlap of 2.87 eV, against an overlap of 2.50 eV in r²SCAN with spin–orbit coupling. A narrow gap or an overlap can change much with the method, and these results with it. HSE06 places f bands only roughly, so these results would be unreliable if the narrow f bands of La lay near a band edge, which this calculation doesn't tell.", "Within 0.3 eV of their bottom, the conduction bands have minima at a point near k = (0.32, 0.01, 0.5) (6 valleys). Here k is in the reciprocal axes of the conventional cell. Valleys with a barrier of under 15 meV between them count as one.", "BoltzTraP2 interpolated the bands from 784 k-points that symmetry leaves distinct, and misses further points in and around the overlap by about 12 meV.", "If the real crystal has a gap, even HSE06 may leave it too narrow or closed, since the structure was relaxed without one, which can move the bonds that set it.", "The undoped crystal's own electrons and holes change the coefficient by 10 μV/K or more up to 10²¹ per cm³ at 300 K, up to 10²¹ at 600 K and up to 10²¹ at 900 K, and the second set's often at heavier doping and lower temperature too. Those values hang on the overlap, and on giving electrons and holes the same relaxation time.", "The undoped values hang on the overlap, and the coefficient above all on the assumption that electrons and holes have the same relaxation time.", "The highest power factor is sought among the dopings of 10¹⁷ to 10²¹ per cm³ that give the coefficient the carriers' own sign, and leave the Fermi level within 0.5 eV of the overlap. At 600 and 900 K it is still rising at one of those limits. At 300, 600 and 900 K its coefficient is under 100 μV/K in size, so the carriers' own conduction of heat would leave a poor thermoelectric.", "The remaining notes are on the crystal's structure and ground state.", "The crystal lies 44 meV per atom above another structure of this formula, one from the Materials Project in space group Imma."]}, "run_times": {"this_property": ["r²SCAN+SOC single point with band energies, 11 runs (6 atoms, 768 k-points): from 11 s (bands at 48 k-points) to 22 s (bands at 124 k-points) on 16 vCPUs (AMD EPYC), summing to 3.0 min.", "Gaussian-process model of a hybrid's correction to the bands, 5 runs: 2 s each on 4 vCPUs (Intel Xeon), summing to 10 s.", "HSE06+SOC single point with band energies, 4 runs (6 atoms, 80 k-points, light settings): from 63 s (bands at 14 k-points) to 75 s (bands at 18 k-points) on 16 vCPUs (AMD EPYC), summing to 4.5 min.", "BoltzTraP2, band interpolation and Boltzmann transport (6 atoms, 16 bands, 784 irreducible k-points): 47 s on 4 vCPUs (Intel Xeon).", "BoltzTraP2, band interpolation and search for valleys (6 atoms, 16 bands, 784 irreducible k-points): 31 s on 4 vCPUs (Intel Xeon).", "Together these used 2.1 vCPU-hours."]}}